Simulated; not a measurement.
{"formula": "V5MnFe6", "space_group": "Cmmm", "property": "plasma frequency and Fermi velocity", "method": {"name": "r²SCAN", "program": "The DFT code and BoltzTraP2 26.3.1", "known_error": "In our tests on 28 metals, its plasma frequencies missed the measured ones by 13% in the median and were mostly too high, most of all in the magnets Fe and FeSn, at 1.7 and 2.6 times the measured."}, "notes": ["BoltzTraP2 interpolated the bands from 4232 irreducible k-points. The sums over the Fermi surface are at 300 K, without spin–orbit coupling. The plasma frequency is Drude's, unscreened. All electrons are taken to have one mean free path λ, which isn't calculated. Correlations that make electrons heavier are left out.", "These are the figures of the magnetic order that is given, and can change much with that order.", "The remaining notes are on the crystal's structure and ground state.", "r²SCAN puts the magnetic metals Cr, Fe and Co too low in energy beside many of their compounds, so one that has been made can seem unstable, most of all where that element is among its competing phases.", "r²SCAN can give a metal moments that are too large, or that the real one lacks, and can choose the wrong order.", "r²SCAN's large moments on V made several metals' volumes over 5% too large in our tests."], "values": {"plasma_frequency_eV": 3.74, "rms_fermi_velocity_1e5_m_per_s": 3.14, "resistivity_times_mean_free_path_1e-16_ohm_m2": 11.9, "lowest_plasma_frequency_eV": 3.63, "highest_plasma_frequency_eV": 3.84, "resistivity_times_mean_free_path_along_best_axis_1e-16_ohm_m2": 11.2, "resistivity_times_mean_free_path_along_worst_axis_1e-16_ohm_m2": 12.4, "spin_polarisation_of_current_percent": 0}, "structure": {"cell": {"a": 4.142, "b": 12.401, "c": 5.86}, "sites": [["V", "2a", 0, 0, 0], ["V", "4i", 0, 0.3328, 0], ["V", "4j", 0, 0.3378, 0.5], ["Mn", "2d", 0, 0, 0.5], ["Fe", "4l", 0, 0.5, 0.243], ["Fe", "8n", 0, 0.1693, 0.2476]], "relaxed_in": "r²SCAN", "starting_structure": "a calculated one from the Alexandria database"}, "ground_state": {"method": "r²SCAN", "program": "dft", "energy_above_hull_meV_per_atom": 69, "magnetic_order": "ferrimagnetic"}, "notes_on_the_results": {"notes": ["The plasma frequency is 3.84 eV along a, 3.74 along b and 3.63 along c, with a root mean square of 3.74.", "The resistivity times λ is 11.2 × 10⁻¹⁶ Ω m² along a, 12.1 along b and 12.4 along c, with a harmonic mean of 11.9.", "The mean plasma frequency is 2.64 eV for the majority spin and 2.64 eV for the minority spin, which add in squares. In these sums the two spins have 0.39 and 0.29 states per eV and atom, with root-mean-square velocities of 2.94 and 3.38 × 10⁵ m/s. With one relaxation time, the current's spin polarisation is 0%."]}, "run_times": {"this_property": ["r²SCAN single point with band energies, 23 runs (12 atoms, 576 k-points, spin-polarised): from 24 s (bands at 99 k-points) to 43 s (bands at 320 k-points) on 16 vCPUs (AMD EPYC), summing to 13 min.", "BoltzTraP2, band interpolation and Boltzmann transport, 4 runs (12 atoms, 20 bands): from 7 s (99 irreducible k-points) to 20 s (1,576 irreducible k-points) on 4 vCPUs, summing to 42 s.", "BoltzTraP2, band interpolation and Boltzmann transport (12 atoms, 20 bands, 4,232 irreducible k-points): 71 s on 32 vCPUs (AMD EPYC).", "Together these used 4.2 vCPU-hours."]}}